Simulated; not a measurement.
{"formula": "FeGe", "space_group": "P2_13", "property": "phonon spectrum", "method": {"name": "harmonic phonons by finite displacements in r²SCAN", "program": "The DFT code for the forces and phonopy 4.13 for the interpolation, with our own scripts for the force constants and sums", "known_error": "In our tests on crystals that r²SCAN makes magnetic metals, the highest optical frequency at Γ, without any longitudinal shift, was typically 4% from the measured one and at worst 19% (12 crystals), but it gave a stable ferromagnet (hcp Co) a large imaginary mode in two programs."}, "notes": ["The force constants are from frozen waves at 9 distinct wavevectors, on a superlattice that is at least 13 Å across.", "Its magnetic state has less symmetry than its space group, as has any distortion that comes with it, which can split modes, and where it makes two kinds of one named point, the softer is listed.", "The electrons are smeared by 0.15 eV, which weakens any anomaly that comes from the Fermi surface.", "The sums over the modes are given whether or not the crystal survives to each temperature, and leave out anharmonicity, thermal expansion, the electrons' part and the spins' part.", "The k-points can move a metal's low modes far: in our tests a denser mesh raised one by half in one metal, and made a large imaginary one real in another.", "An instability that the Fermi surface causes between the calculated wavevectors could be missed, as could a weak one to a uniform strain.", "The Debye temperature is that of a Debye spectrum with the same mean frequency, and can lie far from the usual one, which rests on the sound waves.", "The dispersion's lines are in the reciprocal axes of the conventional cell, and run from Γ up to the wave that doubles the primitive cell. A point with * is interpolated, which is least sure for the lowest branches, and can make a real mode imaginary. The moments make some equivalent directions unlike. Each line is only one of those, and its indices don't say which.", "The remaining notes are on the crystal's structure and ground state.", "A real form can lie above another if it is made at high pressure or temperature. DFT can also misrank two forms, as r²SCAN puts rutile above anatase, and hcp Co above bcc.", "r²SCAN puts the magnetic metals Cr, Fe and Co too low in energy beside many of their compounds, so one that has been made can seem unstable, most of all where that element is among its competing phases.", "r²SCAN can give a metal moments that are too large, or that the real one lacks, and can choose the wrong order."], "caution": "The crystal's structure or ground state is in some doubt; see the notes after the results.", "values": {"has_imaginary_modes": false, "highest_frequency_cm-1": 287, "optical_frequencies_at_gamma_cm-1": [119, 119, 126, 126, 134, 153, 159, 168, 172, 194, 215, 216, 217, 221, 224, 236, 237, 239, 280, 284, 285], "frequencies_at_zone_boundary_cm-1": {"X": [77, 77, 99, 99, 129, 129, 143, 143, 150, 150, 176, 176, 191, 191, 206, 206, 211, 211, 234, 234, 267, 267, 284, 284], "M": [89, 89, 111, 111, 126, 126, 145, 145, 150, 150, 161, 161, 184, 184, 195, 195, 226, 226, 226, 226, 266, 266, 271, 271], "R": [107, 107, 107, 107, 132, 132, 132, 132, 153, 153, 153, 153, 195, 195, 195, 195, 232, 232, 232, 232, 263, 263, 263, 263]}, "dispersion_cm-1": {"(ζ, 0, 0)": {"ζ = 0": [0, 0, 0, 119, 119, 126, 126, 134, 153, 159, 168, 172, 194, 215, 216, 217, 221, 224, 236, 237, 239, 280, 284, 285], "ζ = 1/8*": [26, 28, 43, 111, 122, 126, 129, 132, 150, 164, 169, 170, 194, 210, 216, 216, 222, 224, 232, 239, 241, 281, 282, 286], "ζ = 1/4*": [49, 53, 85, 101, 120, 125, 135, 135, 142, 165, 170, 173, 194, 203, 212, 213, 219, 224, 227, 241, 246, 280, 283, 284], "ζ = 3/8*": [64, 78, 89, 114, 121, 127, 134, 141, 143, 158, 174, 176, 193, 195, 206, 211, 214, 214, 232, 237, 256, 277, 281, 285], "ζ = 1/2": [77, 77, 99, 99, 129, 129, 143, 143, 150, 150, 176, 176, 191, 191, 206, 206, 211, 211, 234, 234, 267, 267, 284, 284]}, "(ζ, ζ, 0)": {"ζ = 0": [0, 0, 0, 119, 119, 126, 126, 134, 153, 159, 168, 172, 194, 215, 216, 217, 221, 224, 236, 237, 239, 280, 284, 285], "ζ = 1/8*": [32, 38, 62, 111, 119, 125, 130, 131, 153, 158, 167, 173, 193, 206, 214, 218, 223, 226, 230, 236, 248, 277, 283, 286], "ζ = 1/4*": [64, 69, 98, 112, 120, 127, 133, 135, 145, 156, 164, 172, 187, 192, 206, 213, 223, 223, 233, 238, 256, 273, 281, 282], "ζ = 3/8*": [83, 92, 95, 114, 125, 135, 139, 140, 145, 159, 161, 163, 180, 189, 194, 204, 215, 223, 232, 238, 262, 270, 274, 276], "ζ = 1/2": [89, 89, 111, 111, 126, 126, 145, 145, 150, 150, 161, 161, 184, 184, 195, 195, 226, 226, 226, 226, 266, 266, 271, 271]}, "(ζ, ζ, ζ)": {"ζ = 0": [0, 0, 0, 119, 119, 126, 126, 134, 153, 159, 168, 172, 194, 215, 216, 217, 221, 224, 236, 237, 239, 280, 284, 285], "ζ = 1/8*": [41, 43, 75, 112, 120, 126, 128, 135, 151, 160, 165, 173, 194, 203, 211, 214, 221, 226, 232, 238, 250, 276, 283, 286], "ζ = 1/4": [77, 81, 109, 114, 119, 125, 135, 141, 149, 154, 160, 170, 187, 196, 202, 207, 216, 229, 232, 238, 260, 271, 279, 281], "ζ = 3/8*": [98, 104, 107, 116, 123, 123, 134, 138, 146, 155, 159, 163, 191, 196, 197, 203, 215, 229, 233, 237, 261, 267, 269, 271], "ζ = 1/2": [107, 107, 107, 107, 132, 132, 132, 132, 153, 153, 153, 153, 195, 195, 195, 195, 232, 232, 232, 232, 263, 263, 263, 263]}}, "density_of_states": {"bin_width_cm-1": 20, "percent_of_modes": [0, 0, 1, 2, 6, 10, 13, 11, 8, 9, 12, 12, 1, 11, 4]}, "mean_frequency_cm-1": 180, "mean_frequency_by_element_cm-1": {"Fe": 191, "Ge": 169}, "debye_temperature_of_the_mean_frequency_K": 346, "widest_gap_cm-1": 0, "zero_point_energy_meV_per_atom": 33.5, "vibrational_free_energy_meV_per_atom": {"50 K": 33, "100 K": 30, "200 K": 14, "298 K": -13, "600 K": -139, "1000 K": -365}, "vibrational_entropy_J_per_K_mol_atoms": {"50 K": 2.1, "100 K": 9.1, "200 K": 21.9, "298 K": 30.9, "600 K": 47.7, "1000 K": 60.3}, "isochoric_heat_capacity_J_per_K_mol_atoms": {"50 K": 5.5, "100 K": 14.8, "200 K": 21.5, "298 K": 23.3, "600 K": 24.5, "1000 K": 24.8}, "isochoric_specific_heat_at_298_K_J_per_g_K": 0.363, "mean_on_site_force_constant_N_per_m": {"Fe": 131, "Ge": 139}, "rms_displacement_along_one_axis_at_298_K_Å": {"Fe": 0.077, "Ge": 0.077}, "rms_displacement_along_one_axis_at_0_K_Å": {"Fe": 0.042, "Ge": 0.04}}, "measured": ["The measured heat capacity is 25.85 J/(K·mol of atoms), at 298 K, by heat-pulse calorimetry (Wilhelm et al., arXiv:1610.00862, 2016).", "The measured standard entropy is 32.85 J/(K·mol of atoms), at 298 K, from the heat capacity (Wilhelm et al., arXiv:1610.00862, 2016).", "A measured heat capacity is at constant pressure, and so tends to lie above one at constant volume. It also includes any share of the spins and of the conduction electrons.", "A measured entropy includes any share of the spins and of the conduction electrons, and what expansion adds, which a value at a fixed volume leaves out.", "Measured: Debye temperature 390 K (cubic B20, single crystal, calorimetric, low-temperature specific heat).", "Measured: heat capacity 51.7 J/(mol K) (cubic B20, single crystal, 298 K, heat-pulse calorimetry).", "Measured: highest zone-centre phonon 290 cm⁻¹ (cubic B20, single crystal, far-infrared reflectivity).", "Measured: standard entropy 65.7 J/(mol K) (cubic B20, single crystal, 298 K, integration of measured specific heat).", "Measured: standard entropy 65.7 J/(mol K), or 32.85 J/(K·mol of atoms) (cubic B20, single crystal, 298 K, integration of measured specific heat)."], "structure": {"cell": {"a": 4.723}, "sites": [["Fe", "4a", 0.1146, 0.1146, 0.1146], ["Ge", "4a", 0.4074, 0.4074, 0.4074]], "relaxed_in": "r²SCAN", "starting_structure": "a measured one from the Crystallography Open Database"}, "ground_state": {"method": "r²SCAN", "program": "dft", "energy_above_hull_meV_per_atom": 164, "magnetic_order": "antiferromagnetic"}, "notes_on_the_results": {"notes": ["The zone's boundary is listed only where a wave doubles the cell. The softest mode there has 57% of its kinetic energy on Ge and 43% on Fe, and moves the atoms mostly across the wavevector.", "The spectrum has no gap wider than 6 cm⁻¹.", "The forces are those of its calculated antiferromagnetic order at 0 K.", "The remaining notes are on the crystal's structure and ground state.", "Another structure of this formula, one from the Materials Project in space group P6/mmm, lies 105 meV per atom below the crystal.", "In its magnetic order, a distortion strains the crystal by up to 1.7% and shifts atoms by up to 0.09 Å, which is averaged out in the structure that is given."]}, "run_times": {"this_property": ["r²SCAN single point, 79 runs (spin-polarised): from 46 s (8 atoms, 1,024 k-points) to 8.9 min (32 atoms, 256 k-points) on 16 vCPUs (AMD EPYC), summing to 4.7 h.", "phonopy, phonon spectrum and thermal properties from given force constants (8 atoms): 2 s on 4 vCPUs (AMD EPYC).", "phonopy, phonon density of states from given force constants (8 atoms): 2 s on 4 vCPUs (AMD EPYC).", "phonopy, phonon dispersion from given force constants (8 atoms): 2 s on 4 vCPUs (AMD EPYC).", "Together these used 75 vCPU-hours."]}}